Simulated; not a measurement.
{"formula": "Ca2Pd4Ge3Bi", "space_group": "P-4m2", "property": "relaxed structure and formation energy", "method": {"name": "r²SCAN", "program": "our DFT code", "known_error": "On alloys and other crystals with few anions or none in our tests, it missed measured formation enthalpies by 0.05 eV per atom and volumes by 1.5% on average. Its competing phases and elements may have used any of our builds. Put on one zero, their energies agreed within 0.13 meV per atom in nine of ten, but about one magnetic run in fifty ended in another state."}, "notes": ["A learned potential took the relaxation's first steps, and DFT finished it. No distortion of lower symmetry was looked for, except any that an order of spins or orbitals brings, so the crystal may be unstable against one.", "The values with spin–orbit coupling rest on a further run, with no atom moved. All the others leave it out. In our tests on six compounds, our DFT code and VASP differed by 0.01 eV per atom on average in the coupling's effect on the formation energy.", "The hull is built from a list of measured and predicted phases of these elements, in the same method. Most of those were relaxed by a learned potential and then loosely by DFT, which in a few left the potential's cell as it was.", "In our tests the cohesive energies of 22 transition metals missed by 0.4 eV per atom on average, and a compound carries its elements' errors in proportion.", "Without spin–orbit coupling, which lowers free atoms of Tl, Pb, Bi and Po, the cohesive energy is too high.", "The states at the Fermi level are averaged over about 0.1 eV.", "A label such as Pd1 counts that element's sites, in the structure's order.", "Our list of phases has no other structure of this formula, so none was compared."], "structure": {"cell": {"a": 4.366, "c": 10.619}, "sites": [["Ca", "2g", 0, 0.5, 0.2358], ["Pd", "1a", 0, 0, 0], ["Pd", "1b", 0.5, 0.5, 0], ["Pd", "2g", 0, 0.5, 0.6558], ["Ge", "1c", 0.5, 0.5, 0.5], ["Ge", "2g", 0, 0.5, 0.8839], ["Bi", "1d", 0, 0, 0.5]], "relaxed_in": "r²SCAN", "before_relaxation": {"source": "a calculated one from the Alexandria database", "space_group": "P-4m2", "cell": {"a": 4.407, "c": 10.7}, "sites": [["Ca", "2g", 0, 0.5, 0.2345], ["Pd", "1a", 0, 0, 0], ["Pd", "1b", 0.5, 0.5, 0], ["Pd", "2g", 0, 0.5, 0.6557], ["Ge", "1c", 0.5, 0.5, 0.5], ["Ge", "2g", 0, 0.5, 0.8842], ["Bi", "1d", 0, 0, 0.5]]}}, "values": {"formation_energy_eV_per_atom": -0.631, "energy_above_hull_meV_per_atom": 87, "cohesive_energy_eV_per_atom": 4.08, "band_gap_eV": 0.0, "states_at_fermi_level_per_eV_per_atom": 0.41, "unenhanced_sommerfeld_coefficient_mJ_per_K2_per_mol_of_atoms": 0.97, "density_g_per_cm3": 7.65, "volume_Å3_per_atom": 20.24, "magnetic_order": "none", "formation_energy_with_spin_orbit_eV_per_atom": -0.617, "band_gap_with_spin_orbit_eV": 0.0, "states_at_fermi_level_with_spin_orbit_per_eV_per_atom": 0.41, "dimensions_of_bonding": 3, "is_polar": false, "nearest_neighbours_Å": {"Pd–Ge": 2.42, "Pd–Bi": 2.74, "Ca–Pd": 3.29}, "neighbours": {"Ca": "8 Pd (4 at 3.29 and 4 at 3.32 Å), 6 Ge (4 at 3.34 and 2 at 3.55 Å) and 2 Bi at 3.55 Å [1 more Ge at 3.74 Å]", "Pd1 and Pd2": "4 Ge at 2.51 Å, 4 Pd at 3.09 Å and 4 Ca at 3.32 Å", "Pd3": "3 Ge (1 at 2.42 and 2 at 2.74 Å), 2 Bi at 2.74 Å and 4 Ca at 3.29 Å", "Ge1": "4 Pd at 2.74 Å, 4 Bi at 3.09 Å and 4 Ca at 3.55 Å [distorted cuboctahedron]", "Ge2": "5 Pd (1 at 2.42 and 4 at 2.51 Å) and 4 Ca at 3.34 Å [1 more Ca at 3.74 Å]", "Bi": "4 Pd at 2.74 Å, 4 Ge at 3.09 Å and 4 Ca at 3.55 Å [distorted cuboctahedron]"}, "shortest_distances_of_other_pairs_Å": {"Ge–Ge": 3.95}, "lowest_mixture_of_other_formulas": [{"formula": "CaPd6Ge4", "space_group": "P-6m2", "share_of_atoms": 0.55, "formation_energy_eV_per_atom": -0.633, "structure_is_from": "Alexandria"}, {"formula": "CaPd2Ge2", "space_group": "I4/mmm", "share_of_atoms": 0.25, "formation_energy_eV_per_atom": -0.729, "structure_is_from": "the Materials Project"}, {"formula": "CaBi", "space_group": "P6_3/mmc", "share_of_atoms": 0.2, "formation_energy_eV_per_atom": -0.939, "structure_is_by_analogy": true}], "energy_above_that_mixture_meV_per_atom": 87}, "notes_on_the_results": {"notes": ["The formation energy is relative to fcc Ca, fcc Pd (ferromagnetic in r²SCAN, unlike the real metal; the moments lower that metal by about 10 meV per Pd atom), diamond Ge and rhombohedral Bi.", "No lower state came from starting with parallel spins."]}, "run_times": {"relaxation_and_ground_state": ["The learned potential PET-MAD, first guess at the structure, which DFT may not use (10 atoms): 11 s on 4 vCPUs (AMD EPYC).", "Our DFT code, r²SCAN single point, 5 runs (10 atoms): from 17 s (192 k-points, light settings) to 36 s (432 k-points) on 4 vCPUs (AMD EPYC), summing to 2.1 min.", "Our DFT code, r²SCAN relaxation (10 atoms, 196 k-points, 6 steps): 12 s on 16 vCPUs (AMD EPYC).", "Our DFT code, r²SCAN single point with band energies (10 atoms, 256 k-points, bands at 121 k-points): 17 s on 16 vCPUs (AMD EPYC).", "Our DFT code, r²SCAN single point with density of states (10 atoms, 147 k-points, 1,176-point k-mesh for the density of states): 15 s on 16 vCPUs (AMD EPYC).", "Our DFT code, r²SCAN+SOC single point with density of states (10 atoms, 147 k-points, 1,176-point k-mesh for the density of states): 52 s on 16 vCPUs (AMD EPYC).", "Together these used 35 vCPU-minutes."]}}